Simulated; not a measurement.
{"formula": "Ca2LaN", "space_group": "P4/nmm", "property": "magnetic ground state among collinear orders", "method": {"name": "r²SCAN+rVV10", "program": "dft", "known_error": "On metals with no moment on V to Ni or in an f shell in our tests, it told rightly whether a magnet has a net moment or is an antiferromagnet in 4 of 7, gave moments to 7 of 18 that have no magnetic order, and made weak magnets' moments several times too large. Its competing phases and elements may have used any of our builds. Put on one zero, their energies agreed within 0.13 meV per atom in nine of ten, but about one magnetic run in fifty ended in another state."}, "notes": ["The moments are spins alone, and a site's is that within a sphere whose radius is about 0.4 of its atom's shortest bond.", "A label such as Ca1 counts that element's sites, in the structure's order."], "caution": "Some of these results are doubtful; see the notes after them.", "structure": {"origin_choice": 2, "cell": {"a": 3.808, "c": 15.932}, "sites": [["Ca", "2c", 0.25, 0.25, 0.0904], ["Ca", "2c", 0.25, 0.25, 0.7317], ["La", "2c", 0.25, 0.25, 0.425], ["N", "2c", 0.25, 0.25, 0.5789]], "relaxed_in": "r²SCAN+rVV10", "starting_structure": "a calculated one from the Alexandria database"}, "values": {"magnetic_order": "ferromagnetic", "kind_of_order_is_decided_in_this_method": false, "net_moment_μB_per_formula_unit": 0.52, "magnetisation_T": 0.053, "site_moments_μB": {"Ca1": 0.08, "Ca2": 0.03}, "spin_polarisation_at_fermi_level_percent": -12, "list_of_orders": [{"order": "parallel spins", "energy_meV_per_magnetic_atom": 0}, {"order": "no moments", "energy_meV_per_magnetic_atom": 5.1}]}, "ground_state": {"method": "r²SCAN+rVV10", "program": "dft", "energy_above_hull_meV_per_atom": 40}, "notes_on_the_results": {"notes": ["By their coarse meshes of k-points, the list's energies can be several meV off.", "The polarisation is averaged over about 0.1 eV, and is negative since it favours the minority spin.", "The magnetic order is undecided, since a rougher run with opposed spins, which are slight within the atomic spheres, ended near or below parallel spins and wasn't followed up. The values are for the lowest of the other states. DFT often gives a metal weak moments that the real one lacks, so this one's may not be real.", "No state is clearly lower than this one, of those found from six collinear starts. The list's distances and energies, per magnetic atom, are from rougher runs with fewer k-points, on the structure relaxed from parallel spins. With the full k-points, and relaxed only where that promised a gain, the best other state lies 8.7 meV per magnetic atom higher. Most of the moment lies outside the spheres of the atoms that count as magnetic, so these energies aren't couplings between those atoms' spins. One rougher run, whose opposed spins are slight within the atomic spheres, ended 1.6 meV per magnetic atom below parallel spins, and isn't counted among the other states. So parallel spins may lead by less or not at all. The atoms that count as magnetic here are half of the Ca."]}}